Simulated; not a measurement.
{"material": "amorphous SiO₂/largely crystalline HfO₂ with an oxide layer of Tl, at 3.6×10¹⁴ cations/cm²", "family": "thinner and thicker dipole layers between amorphous silica and largely crystalline hafnia", "design": {"dopant": "Tl", "codopant": null, "share": 50, "cations": 4}, "added_cations_1e14_per_cm2": {"Tl": 3.63}, "method": "Learned potentials made this structure. NEP89 quenched the two films, and PET-MAD relaxed them, and then, with every mass set to 25 u, melted the middle of the stack at 5000 K, held it at 3200 K for 4.5 ps, cooled it to 1400 K in 9 ps and then to 100 K, and relaxed it. r²SCAN at 500 eV (PAW, Γ point, dipole correction) then relaxed it for up to 12 steps, towards 0.12 eV/Å. Atoms tagged 0 stayed where the potentials put them, and those tagged 2 moved as one body. The undoped stacks' and crystalline oxides' values were calculated beforehand in the DFT code, with the same PAW files. A threshold shift is the vacuum step of a blank, which is the same stack with a layer of HfO₂, less this stack's. The blank's layer has as many cations as this one. What HSE06 adds to the blank is taken from a blank with eight. No cell was tested for whether bonds still join the silica to the hafnia.", "check_against_measurements": "At this dose the method failed its check. With La, Al and Y, mean shifts from the blank were 0.165 V off, where predicting no shift gives 0.166, though the three came out in the measured order. From the stack with no layer, which wasn't the check's zero, they were 0.05 V off. The measured values were interpolated or scaled from other doses, and the other elements and quantities are unchecked at this one. No measured shift was compared for Tl.", "limits": "There is no silicon channel, gate metal or fixed charge, and the layer was put at the interface by hand. The potentials have no explicit long-range electrostatics. PET-MAD's energies favour large dipoles more than r²SCAN's do, so it probably exaggerates differences between layers. The slab's free faces can set its gap. The melt's height is fixed by an assumed volume for each oxide, which the added thickness mostly repeats.", "note": "This is one small glass. Its step scatters from glass to glass by 0.6 to 1.2 V, depending on the layer, so only the mean of many is a prediction. A state's shares are as the DFT code divides it among the atoms, and another division would give other shares.", "zero_of_the_shifts": "The blank only adds HfO₂ to HfO₂, which should shift nothing, yet its vacuum step lies 0.21 ± 0.05 V from that of the stack with no layer, for an unknown cause. So the zero of these shifts is unsure by about that much, and those from the blank were mostly more negative than the measured ones.", "threshold_shift_of_all_cells_V": {"mean": -0.675, "standard_error": 0.078, "cells": 127, "mean_from_the_stack_with_no_layer": -0.463}, "r2SCAN": {"vacuum_step_hafnia_less_silica_eV": -0.279, "slab_gap_eV": 3.532, "highest_filled_state_shares": {"O": 0.64, "Si": 0.0, "Hf": 0.05, "Tl": 0.31}, "lowest_empty_state_shares": {"O": 0.36, "Si": 0.02, "Hf": 0.04, "Tl": 0.59}, "threshold_shift_V": -1.132, "largest_force_left_eV_per_angstrom": 0.117, "dopants": {"Tl": {"effective_coordination_number": 3.65, "oxygen_bond_angstrom": 2.648, "share_of_its_oxygens_on_Si": 0.5, "share_of_its_oxygens_on_Hf": 0.93}}, "Si_O_Si_bridges": 45, "oxygens_on_one_Si": 6, "O_O_bonds": 0}, "structure_from_the_learned_potentials": {"cell_angstrom": [10.5, 10.5, 28.0], "elements": "O Si O Si O O Si Si O Si O Si O O O O Si O O O O Si Si O O O Si O O O O O Si O O O O Si O O O O Si O O Si Si Si O O O Si O O Si O O O O O O Si Si O O O O O Si Si Si Si O Hf O O Hf O O O Hf Hf O O O Hf O Hf O Hf O O Hf O O O O Hf O O O O O Hf Hf O O Hf Hf O O Hf Hf O Hf O O Hf O O O O O O O O Hf O Hf O Hf O O O O O O Hf O O O Hf Hf Hf Tl O Tl Tl O Tl", "tags": "001110000111110001010111100110010101011101101011111100110110000000000011112222222112121111212222121111112121222222222121111222211122121211112111111111", "positions_angstrom": [[10.264, 2.8, 5.476], [2.263, 7.018, 7.021], [8.879, 3.01, 14.371], [7.043, 0.978, 12.142], [3.889, 7.149, 11.102], [3.798, 2.827, 8.266], [10.419, 5.594, 7.516], [8.931, 3.667, 5.985], [3.517, 6.931, 6.018], [5.186, 7.935, 11.68], [3.983, 0.944, 10.008], [3.499, 2.501, 9.818], [9.841, 2.744, 12.067], [5.333, 9.131, 10.605], [2.628, 7.058, 8.601], [5.298, 7.05, 7.842], [6.586, 6.3, 8.434], [8.587, 0.48, 11.933], [7.691, 7.498, 8.499], [8.882, 6.621, 10.674], [1.378, 5.684, 6.838], [9.694, 1.402, 11.144], [5.677, 9.499, 14.29], [8.078, 4.856, 12.326], [0.446, 0.367, 10.92], [4.754, 1.205, 6.324], [3.985, 2.627, 6.661], [6.439, 0.925, 10.646], [1.327, 2.286, 14.639], [5.816, 10.239, 8.295], [1.142, 0.468, 6.107], [4.989, 8.475, 13.185], [9.658, 3.0, 8.547], [3.377, 3.957, 15.315], [2.437, 2.69, 6.113], [0.855, 4.762, 15.128], [10.167, 6.987, 8.293], [7.515, 5.93, 11.22], [1.962, 2.839, 10.387], [6.222, 0.201, 13.291], [7.506, 3.908, 5.199], [1.537, 8.335, 10.601], [5.366, 0.054, 9.846], [3.308, 9.922, 7.417], [9.143, 2.106, 9.78], [5.055, 7.336, 6.254], [0.571, 9.525, 9.985], [9.067, 7.53, 9.343], [6.643, 5.53, 9.889], [7.126, 2.543, 12.512], [9.546, 8.975, 9.845], [2.522, 4.134, 11.296], [1.452, 8.335, 6.513], [1.031, 9.946, 8.513], [2.508, 7.043, 10.227], [2.264, 4.082, 12.882], [5.306, 8.948, 6.031], [1.982, 5.57, 10.712], [6.52, 7.019, 11.898], [5.923, 6.235, 5.389], [10.247, 4.506, 8.699], [1.723, 9.815, 7.092], [6.281, 4.722, 5.96], [6.855, 5.044, 7.45], [4.933, 3.802, 6.032], [8.547, 2.899, 7.368], [9.44, 5.187, 6.295], [0.447, 2.175, 7.962], [0.943, 2.064, 6.392], [4.836, 10.209, 6.989], [1.998, 3.77, 14.493], [8.502, 3.341, 12.838], [6.923, 9.022, 15.216], [0.703, 9.566, 17.359], [0.573, 6.526, 22.738], [0.568, 8.968, 22.799], [9.322, 2.58, 22.376], [2.318, 6.575, 20.779], [4.068, 6.525, 22.736], [2.32, 1.328, 20.795], [2.319, 7.821, 22.368], [10.047, 1.808, 15.52], [0.547, 5.434, 19.116], [9.319, 9.3, 20.986], [4.272, 7.986, 18.496], [5.822, 2.58, 22.377], [4.02, 0.191, 19.136], [5.808, 1.668, 18.617], [8.654, 0.825, 16.805], [2.4, 6.987, 18.681], [5.816, 6.579, 20.778], [9.416, 8.616, 17.138], [0.572, 5.163, 21.261], [2.32, 4.046, 20.979], [7.57, 8.968, 22.801], [0.57, 3.725, 22.795], [2.391, 5.737, 17.159], [9.319, 7.824, 22.369], [5.819, 0.049, 17.321], [2.063, 3.224, 17.699], [7.49, 2.763, 18.835], [2.287, 8.395, 16.994], [4.118, 2.746, 19.041], [9.244, 6.985, 18.62], [4.07, 10.414, 21.277], [0.511, 0.482, 18.945], [9.322, 6.576, 20.782], [0.645, 4.651, 17.217], [7.571, 10.416, 21.279], [5.821, 4.051, 20.982], [7.571, 1.283, 22.754], [2.32, 2.578, 22.377], [0.57, 10.415, 21.278], [9.324, 4.046, 20.977], [7.573, 5.162, 21.258], [0.573, 1.281, 22.754], [4.068, 8.966, 22.797], [9.029, 1.626, 18.692], [4.071, 1.28, 22.752], [4.078, 3.704, 10.822], [4.03, 5.438, 19.167], [0.279, 10.443, 15.544], [10.059, 2.855, 17.24], [5.821, 9.304, 20.99], [7.573, 3.725, 22.792], [5.82, 1.332, 20.795], [5.819, 7.822, 22.368], [2.446, 0.432, 17.135], [7.592, 9.584, 17.075], [5.453, 2.801, 16.98], [4.069, 5.162, 21.26], [2.319, 9.301, 20.986], [7.614, 5.612, 19.152], [9.321, 1.327, 20.796], [0.613, 8.034, 18.891], [7.568, 6.528, 22.732], [4.4, 9.74, 15.258], [2.461, 1.599, 18.76], [9.566, 5.916, 16.999], [7.704, 0.114, 19.102], [4.069, 3.723, 22.793], [3.977, 4.114, 17.372], [3.987, 9.639, 17.287], [5.834, 6.554, 18.654], [2.23, 0.027, 13.846], [7.278, 7.944, 18.235], [9.468, 6.822, 14.734], [3.519, 6.61, 15.004], [5.321, 5.66, 16.951], [7.308, 4.229, 16.322]]}, "structure_after_r2SCAN": {"cell_angstrom": [10.5, 10.5, 28.0], "elements": "O Si O Si O O Si Si O Si O Si O O O O Si O O O O Si Si O O O Si O O O O O Si O O O O Si O O O O Si O O Si Si Si O O O Si O O Si O O O O O O Si Si O O O O O Si Si Si Si O Hf O O Hf O O O Hf Hf O O O Hf O Hf O Hf O O Hf O O O O Hf O O O O O Hf Hf O O Hf Hf O O Hf Hf O Hf O O Hf O O O O O O O O Hf O Hf O Hf O O O O O O Hf O O O Hf Hf Hf Tl O Tl Tl O Tl", "tags": "001110000111110001010111100110010101011101101011111100110110000000000011112222222112121111212222121111112121222222222121111222211122121211112111111111", "positions_angstrom": [[10.264, 2.8, 5.476], [2.263, 7.018, 7.021], [8.708, 3.401, 14.326], [6.947, 1.138, 12.001], [3.84, 7.289, 11.12], [3.798, 2.827, 8.266], [10.419, 5.594, 7.516], [8.931, 3.667, 5.985], [3.517, 6.931, 6.018], [5.142, 8.062, 11.725], [3.924, 0.96, 10.0], [3.468, 2.525, 9.813], [9.788, 2.753, 12.128], [5.357, 9.252, 10.656], [2.628, 7.058, 8.601], [5.298, 7.05, 7.842], [6.586, 6.3, 8.434], [8.465, 0.534, 11.879], [7.691, 7.498, 8.499], [8.85, 6.741, 10.676], [1.378, 5.684, 6.838], [9.63, 1.437, 11.165], [5.48, 9.853, 14.193], [8.048, 4.977, 12.235], [0.379, 0.405, 10.924], [4.754, 1.205, 6.324], [3.985, 2.627, 6.661], [6.411, 1.115, 10.478], [1.402, 2.842, 14.668], [5.816, 10.239, 8.295], [1.142, 0.468, 6.107], [4.948, 8.61, 13.234], [9.658, 3.0, 8.547], [3.25, 4.878, 15.085], [2.437, 2.69, 6.113], [0.65, 5.267, 14.871], [10.167, 6.987, 8.293], [7.471, 6.066, 11.202], [1.928, 2.896, 10.349], [5.98, 0.424, 13.052], [7.506, 3.908, 5.199], [1.481, 8.381, 10.591], [5.342, 0.126, 9.822], [3.308, 9.922, 7.417], [9.129, 2.162, 9.799], [5.055, 7.336, 6.254], [0.527, 9.573, 9.978], [9.068, 7.578, 9.318], [6.607, 5.591, 9.898], [7.097, 2.682, 12.398], [9.507, 9.05, 9.77], [2.495, 4.23, 11.202], [1.452, 8.335, 6.513], [1.031, 9.946, 8.513], [2.486, 7.123, 10.217], [2.198, 4.331, 12.752], [5.306, 8.948, 6.031], [1.96, 5.638, 10.587], [6.466, 7.132, 11.893], [5.923, 6.235, 5.389], [10.247, 4.506, 8.699], [1.723, 9.815, 7.092], [6.281, 4.722, 5.96], [6.855, 5.044, 7.45], [4.933, 3.802, 6.032], [8.547, 2.899, 7.368], [9.44, 5.187, 6.295], [0.447, 2.175, 7.962], [0.943, 2.064, 6.392], [4.836, 10.209, 6.989], [1.915, 4.354, 14.372], [8.439, 3.496, 12.762], [6.734, 9.599, 15.182], [0.405, 10.439, 17.219], [0.302, 7.544, 22.489], [0.297, 9.986, 22.55], [9.051, 3.598, 22.128], [2.047, 7.593, 20.53], [3.797, 7.543, 22.487], [2.049, 2.346, 20.546], [2.048, 8.839, 22.119], [10.056, 2.518, 15.438], [0.263, 6.367, 18.837], [9.048, 10.318, 20.737], [4.019, 8.932, 18.249], [5.55, 3.598, 22.128], [3.788, 1.163, 18.87], [5.556, 2.62, 18.334], [8.682, 1.541, 16.717], [2.142, 7.897, 18.408], [5.545, 7.597, 20.529], [9.14, 9.43, 16.915], [0.301, 6.18, 21.012], [2.048, 5.064, 20.731], [7.299, 9.986, 22.552], [0.299, 4.742, 22.547], [2.089, 6.66, 16.852], [9.048, 8.842, 22.12], [5.558, 0.988, 16.982], [1.837, 4.155, 17.43], [7.237, 3.708, 18.516], [2.002, 9.298, 16.785], [3.882, 3.711, 18.776], [8.989, 7.826, 18.36], [3.799, 11.432, 21.028], [0.281, 1.412, 18.769], [9.051, 7.594, 20.533], [0.352, 5.536, 16.924], [7.3, 11.434, 21.03], [5.55, 5.068, 20.733], [7.3, 2.3, 22.505], [2.049, 3.596, 22.128], [0.299, 11.432, 21.029], [9.052, 5.064, 20.729], [7.302, 6.18, 21.01], [0.302, 2.299, 22.505], [3.797, 9.984, 22.548], [8.787, 2.604, 18.486], [3.8, 2.298, 22.504], [4.048, 3.753, 10.777], [3.742, 6.42, 18.906], [0.076, 11.09, 15.256], [9.842, 3.733, 17.082], [5.55, 10.322, 20.741], [7.302, 4.743, 22.543], [5.549, 2.35, 20.546], [5.548, 8.84, 22.119], [2.149, 1.316, 16.916], [7.338, 10.495, 16.99], [5.225, 3.748, 16.699], [3.798, 6.18, 21.012], [2.048, 10.318, 20.737], [7.355, 6.54, 18.9], [9.05, 2.345, 20.547], [0.347, 8.947, 18.676], [7.297, 7.545, 22.483], [4.169, 10.237, 15.05], [2.218, 2.545, 18.508], [9.294, 6.793, 16.682], [7.376, 1.105, 18.866], [3.798, 4.741, 22.544], [3.765, 5.07, 17.121], [3.723, 10.538, 17.054], [5.586, 7.499, 18.416], [2.02, 0.662, 13.627], [7.031, 8.907, 18.139], [9.06, 8.257, 14.598], [2.595, 7.526, 14.596], [5.121, 6.592, 16.727], [6.957, 5.195, 15.733]]}, "run_times": ["melt and quench of 2 cells with the learned potential PET-MAD, 64 runs (150 atoms): 1,851 to 4,333 s each on 4 vCPUs (AMD EPYC, Intel Xeon).", "r²SCAN relaxation, 127 runs (150 atoms): 107 to 1,980 s each on 16 vCPUs (AMD EPYC, Intel Xeon).", "HSE06 single point, 4 runs (150 atoms): 478 to 861 s each on 16 vCPUs (AMD EPYC, Intel Xeon)."]}